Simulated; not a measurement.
{"formula": "Rh2MnSb", "space_group": "I4/mmm", "property": "phonon spectrum", "method": {"name": "harmonic phonons by finite displacements in r²SCAN", "program": "Our DFT code for the forces and phonopy 4.13 for the interpolation, with our own scripts for the force constants and sums", "known_error": "In our tests of r²SCAN, 11 of 136 crystals with a measured structure had an imaginary mode, and in 7 crystals whose lowest mode was at 20i to 73i cm⁻¹, VASP's lay within 9 cm⁻¹ of it."}, "notes": ["The force constants are from frozen waves at 10 distinct wavevectors, on a superlattice that is at least 11 Å across. The softest waves were calculated again with more k-points.", "The electrons are smeared by 0.15 eV, which weakens any anomaly that comes from the Fermi surface.", "The zone's boundary is listed only where a wave doubles the cell.", "The k-points can move a metal's low modes far: in our tests a denser mesh raised one by half in one metal, and made a large imaginary one real in another.", "The dispersion's lines are in the reciprocal axes of the conventional cell, and run from Γ up to the wave that doubles the primitive cell. A point with * is interpolated, which is least sure for the lowest branches, and can make a real mode imaginary.", "A negative frequency is an imaginary one.", "Wavevectors q are in the reciprocal axes of the conventional cell.", "The values leave out spin–orbit coupling.", "The remaining notes are on the crystal's structure and ground state.", "r²SCAN can give a metal moments that are too large, or that the real one lacks, and can choose the wrong order."], "caution": "Some of these results are doubtful; see the notes after them.", "values": {"has_imaginary_modes": true, "most_imaginary_frequency_cm-1": -18, "most_imaginary_at": "q = (1/2, 1/2, 0)", "highest_frequency_cm-1": 238, "optical_frequencies_at_gamma_cm-1": [87, 160, 160, 167, 184, 184, 207, 213, 213], "frequencies_at_zone_boundary_cm-1": {"q = (1/2, 1/2, 0)": [-18, 97, 104, 110, 115, 128, 133, 171, 192, 218, 235, 238], "q = (1/2, 0, 1/2)": [82, 87, 116, 134, 134, 151, 173, 177, 184, 198, 208, 215], "q = (0, 0, 1)": [91, 97, 97, 122, 122, 123, 141, 169, 169, 221, 231, 231]}, "dispersion_cm-1": {"(ζ, 0, 0)": {"ζ = 0": [0, 0, 0, 87, 160, 160, 167, 184, 184, 207, 213, 213], "ζ = 1/4*": [55, 64, 70, 94, 144, 168, 172, 174, 190, 203, 209, 216], "ζ = 1/2": [48, 92, 108, 119, 145, 162, 170, 174, 176, 199, 209, 215], "ζ = 3/4*": [76, 96, 109, 112, 125, 150, 155, 165, 179, 210, 222, 223], "ζ = 1": [91, 97, 97, 122, 122, 123, 141, 169, 169, 221, 231, 231]}, "(ζ, ζ, 0)": {"ζ = 0": [0, 0, 0, 87, 160, 160, 167, 184, 184, 207, 213, 213], "ζ = 1/8*": [34, 40, 75, 77, 153, 159, 171, 175, 192, 205, 209, 217], "ζ = 1/4": [53, 66, 74, 130, 134, 151, 153, 170, 191, 208, 217, 226], "ζ = 3/8*": [23, 94, 98, 112, 120, 140, 143, 179, 179, 215, 232, 233], "ζ = 1/2": [-18, 97, 104, 110, 115, 128, 133, 171, 192, 218, 235, 238]}, "(0, 0, ζ)": {"ζ = 0": [0, 0, 0, 87, 160, 160, 167, 184, 184, 207, 213, 213], "ζ = 1/4*": [33, 33, 59, 94, 155, 155, 165, 182, 182, 212, 217, 217], "ζ = 1/2": [62, 62, 99, 100, 143, 143, 158, 177, 177, 220, 224, 224], "ζ = 3/4*": [85, 85, 96, 117, 130, 130, 148, 172, 172, 222, 229, 229], "ζ = 1": [91, 97, 97, 122, 122, 123, 141, 169, 169, 221, 231, 231]}}, "density_of_states": {"bin_width_cm-1": 20, "percent_of_modes": [0, 1, 3, 6, 9, 11, 12, 12, 13, 8, 16, 9], "percent_imaginary": "<0.1"}, "mean_frequency_cm-1": null, "zero_point_energy_meV_per_atom": null, "vibrational_entropy_J_per_K_mol_atoms": null, "isochoric_heat_capacity_J_per_K_mol_atoms": null}, "structure": {"cell": {"a": 4.158, "c": 7.078}, "sites": [["Rh", "4d", 0, 0.5, 0.25], ["Mn", "2a", 0, 0, 0], ["Sb", "2b", 0, 0, 0.5]], "relaxed_in": "r²SCAN", "starting_structure": "a calculated one from the Materials Cloud three-dimensional crystals database, as copied in the data set Massive Atomic Diversity"}, "ground_state": {"method": "r²SCAN", "program": "our DFT code", "energy_above_hull_meV_per_atom": 29, "magnetic_order": "ferromagnetic"}, "notes_on_the_results": {"notes": ["There are imaginary modes at 1 of the 10 wavevectors that were calculated. The lowest calculated mode is 18i cm⁻¹ at q = (1/2, 1/2, 0). It has 75% of its kinetic energy on Rh and 20% on Sb. Rh moves furthest. So in r²SCAN the crystal would distort at 0 K, but that functional can invent such a mode in a magnetic metal. In our test it gave a stable ferromagnet (hcp Co) a mode of about 250i cm⁻¹ in two codes, where PBEsol has a real one at 266 cm⁻¹.", "The sums over the modes don't count as values, since they need every mode to be real. With every imaginary mode taken as a real one of the same size, the sums over the zone give a mean frequency of 151 cm⁻¹, a zero-point energy of 28.0 meV per atom, and at 298 K an entropy of 35.4 and a heat capacity of 23.8 J/(K·mol of atoms).", "The forces are those of its calculated ferromagnetic order at 0 K."]}, "run_times": {"this_property": ["Our DFT code, r²SCAN single point (4 atoms, 2,304 k-points, spin-polarised): 26 s on 4 vCPUs (AMD EPYC).", "Our DFT code, r²SCAN single point, 32 runs (spin-polarised): from 41 s (4 atoms, 2,304 k-points) to 3.6 min (8 atoms, 3,072 k-points) on 16 vCPUs (AMD EPYC), summing to 66 min.", "phonopy, phonon spectrum and thermal properties from given force constants (4 atoms): 2 s on 4 vCPUs (AMD EPYC).", "phonopy, phonon density of states from given force constants (4 atoms): 2 s on 4 vCPUs (AMD EPYC).", "phonopy, phonon dispersion from given force constants (4 atoms): 2 s on 4 vCPUs (AMD EPYC).", "Together these used 18 vCPU-hours."]}}